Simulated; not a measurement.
{"material": "amorphous Si₀.₅Sm₀.₅O₁.₂₇N₀.₃₂ on GaN", "family": "amorphous insulators on GaN and silicon carbide", "design": {"channel": "GaN", "host": "Sm", "guest": "Si", "share": 0.5, "nitrogen": 0.2}, "what": "one cell of amorphous Si₀.₅Sm₀.₅O₁.₂₇N₀.₃₂", "formula": "Sm21N13O54Si21", "method": "Quenched from the melt with the learned potential PET-MAD, which also gave the vibrations, and relaxed with its cell in r²SCAN (our DFT code). The gap with vibrations is from one snapshot, so its difference from the gap at rest is noisy. A gap is at Γ. It passes over one filled level for every 20 anions, and up to as many empty ones that are spread over fewer than ten atoms. The optical permittivity is from r²SCAN in VASP.", "check_against_measurements": {"summary": "Barriers for holes were compared with 18 photoemission values from three groups, mostly of simple oxides on GaN. A change of insulator within one group's values was 0.63 eV off, against 1.03 eV for predicting no change, but among the metal oxides alone it was hardly better than predicting no change. Barriers for electrons failed the same check (1.6 eV off, no better than no change), and oxynitrides, the interface's own dipole and the other properties are unchecked.", "properties": {"barrier for holes": {"bar": "missed, with an error in a change of 0.63 eV, where 0.5 was allowed and predicting no change gives 1.03", "least_change_taken_as_resolved": "0.65 eV"}}, "failed": {"barrier for electrons": "an error in a change of 1.63 eV, against a bar of 0.50 and 1.60 for predicting no change"}}, "known_limit": "Against 12 measured cases on GaN and SiC, ten of this method's conduction edges were within about 0.8 eV, as often high as low. MgO's was about 3 eV too low, and that of an oxide of Al and Ti 1.5 eV too high. So a change in the barrier for electrons between insulators was no better than predicting none. Where our DFT code holds a lanthanide's 4f shell in the core, it uses pslibrary's PAW files with an added f projector. That projector was set by agreement with VASP, so a repeat in VASP isn't wholly independent.", "caveats": ["The learned potential treated Sm as Y. DFT has Sm with its 4f shell in the core, so the edges leave out any 4f levels.", "By our own rule, a cell is partly crystallised if its cations' strongest Bragg peak is over half a perfect crystal's. Glassy ones have 0.15 to 0.4 of it, and some lie between.", "The hybrid's gaps of these glasses can miss those of real films by about 2 eV either way. Silica's is 9.9 eV against a measured 8.9 (Afanas'ev and Stesmans, 2000), and MgO's barriers on GaN are 2.3 eV for holes and 0.1 for electrons, against a measured 1.2 and 2.8 (Supardan and colleagues, 2019)."], "quench_ps": 13.8, "partly_crystallised": false, "density_g_cm3": 5.101, "optical_permittivity_zz": 3.428, "gap_ev": {"r2scan": 3.952, "hse06": 4.847, "dielectric_dependent_pbe0": 5.939, "dielectric_dependent_pbe0_with_vibrations": 5.698}, "cations": {"Si": {"anions_around": 4.0, "median_bond_angstrom": 1.66}, "Sm": {"anions_around": 6.714, "median_bond_angstrom": 2.42}}, "largest_force_left_ev_angstrom": 0.04, "structure_from_learned_potential": {"lattice_angstrom": [[11.4, 0.0, 0.0], [0.0, 11.4, 0.0], [0.0, 0.0, 11.4]], "sites_fractional": [["Sm", 0.4955, 0.0329, 0.4562], ["Si", 0.6661, 0.6545, 0.5776], ["Sm", 0.6871, 0.7165, 0.0685], ["O", 0.6552, 0.0157, 0.5748], ["Si", 0.7848, 0.1603, 0.0536], ["O", 0.3344, 0.7419, 0.4766], ["Si", 0.3753, 0.1593, 0.1757], ["O", 0.3357, 0.3882, 0.8925], ["O", 0.0344, 0.0259, 0.6209], ["N", 0.7763, 0.6345, 0.4814], ["O", 0.8634, 0.1317, 0.3837], ["Sm", 0.5394, 0.3768, 0.6499], ["O", 0.332, 0.7864, 0.9936], ["N", 0.1293, 0.3038, 0.0126], ["O", 0.8496, 0.8128, 0.9663], ["O", 0.1202, 0.3951, 0.6047], ["Sm", 0.0661, 0.1406, 0.4656], ["O", 0.6329, 0.3961, 0.488], ["Si", 0.7503, 0.9136, 0.6071], ["Sm", 0.0547, 0.1024, 0.0406], ["Si", 0.2816, 0.957, 0.2853], ["Si", 0.0422, 0.3799, 0.9164], ["N", 0.9811, 0.7605, 0.3209], ["O", 0.029, 0.2645, 0.3043], ["O", 0.5404, 0.65, 0.5081], ["N", 0.3355, 0.2982, 0.1266], ["O", 0.7626, 0.8861, 0.1554], ["Si", 0.4243, 0.0991, 0.9171], ["Sm", 0.5577, 0.9558, 0.7547], ["O", 0.5305, 0.2074, 0.5317], ["N", 0.4645, 0.145, 0.2903], ["Sm", 0.467, 0.7298, 0.3329], ["N", 0.5523, 0.1392, 0.8567], ["O", 0.7763, 0.5681, 0.9896], ["Sm", 0.1593, 0.3785, 0.2311], ["O", 0.6379, 0.6782, 0.2502], ["Sm", 0.7924, 0.4878, 0.8055], ["O", 0.9951, 0.6823, 0.5816], ["Sm", 0.9128, 0.1095, 0.7651], ["O", 0.3592, 0.6259, 0.2159], ["Si", 0.3005, 0.8699, 0.532], ["Sm", 0.7056, 0.4986, 0.3325], ["O", 0.3824, 0.992, 0.8334], ["O", 0.9468, 0.4325, 0.0103], ["O", 0.2467, 0.3292, 0.4069], ["N", 0.8916, 0.4704, 0.6296], ["Sm", 0.7704, 0.8004, 0.3424], ["Si", 0.9847, 0.6121, 0.2903], ["O", 0.9189, 0.6438, 0.8139], ["O", 0.7962, 0.331, 0.3289], ["O", 0.0768, 0.793, 0.8737], ["O", 0.2695, 0.5485, 0.0177], ["Si", 0.6574, 0.2418, 0.843], ["Sm", 0.031, 0.8595, 0.5182], ["O", 0.67, 0.7927, 0.6314], ["O", 0.2511, 0.0784, 0.2041], ["O", 0.6769, 0.1314, 0.1339], ["O", 0.106, 0.5625, 0.2285], ["O", 0.6144, 0.3781, 0.8292], ["N", 0.9994, 0.9281, 0.1248], ["O", 0.5377, 0.4394, 0.2592], ["Sm", 0.5741, 0.9836, 0.1741], ["Si", 0.2394, 0.3285, 0.5543], ["O", 0.1848, 0.857, 0.2411], ["O", 0.3615, 0.3946, 0.5882], ["Si", 0.9081, 0.5787, 0.5307], ["Sm", 0.4438, 0.4996, 0.108], ["Si", 0.2744, 0.2935, 0.9872], ["N", 0.2026, 0.8382, 0.6403], ["O", 0.7943, 0.9544, 0.7345], ["O", 0.9968, 0.6532, 0.0334], ["O", 0.4327, 0.083, 0.0619], ["O", 0.9405, 0.2408, 0.5852], ["O", 0.7534, 0.2551, 0.9505], ["Si", 0.8958, 0.5515, 0.0682], ["Sm", 0.1115, 0.6724, 0.7311], ["Si", 0.8885, 0.2338, 0.2877], ["Sm", 0.7438, 0.2288, 0.5122], ["O", 0.7309, 0.223, 0.7186], ["N", 0.8634, 0.5731, 0.2088], ["O", 0.0769, 0.0724, 0.86], ["O", 0.8405, 0.8878, 0.5039], ["N", 0.2817, 0.9792, 0.4329], ["O", 0.6035, 0.9004, 0.3546], ["O", 0.9758, 0.5338, 0.4112], ["O", 0.8908, 0.2095, 0.1437], ["O", 0.4282, 0.905, 0.6027], ["Si", 0.9858, 0.3599, 0.6559], ["Si", 0.4638, 0.7688, 0.9541], ["Si", 0.8667, 0.9252, 0.06], ["Sm", 0.417, 0.6992, 0.6567], ["N", 0.8584, 0.0521, 0.9823], ["O", 0.2994, 0.5967, 0.776], ["O", 0.5605, 0.8605, 0.0133], ["O", 0.4921, 0.7782, 0.8129], ["N", 0.9708, 0.3222, 0.8012], ["O", 0.4017, 0.8953, 0.2423], ["Si", 0.2629, 0.511, 0.8824], ["Si", 0.04, 0.8814, 0.2574], ["O", 0.1225, 0.4904, 0.856], ["O", 0.0429, 0.9792, 0.3612], ["Si", 0.9586, 0.7319, 0.9172], ["Sm", 0.2131, 0.7037, 0.1118], ["Sm", 0.461, 0.3193, 0.3851], ["Sm", 0.2031, 0.029, 0.732], ["O", 0.3023, 0.1757, 0.9116], ["O", 0.5204, 0.6409, 0.9987], ["O", 0.6447, 0.5656, 0.6885], ["O", 0.2212, 0.1922, 0.5968]]}, "structure_after_r2scan": {"lattice_angstrom": [[11.548, -0.186, 0.137], [-0.186, 11.852, 0.475], [0.137, 0.475, 11.425]], "sites_fractional": [["Sm", 0.4995, 0.0075, 0.4405], ["Si", 0.6678, 0.6486, 0.5835], ["Sm", 0.6937, 0.7229, 0.0579], ["O", 0.6668, 0.0031, 0.5556], ["Si", 0.7911, 0.1617, 0.0552], ["O", 0.3983, 0.8034, 0.4859], ["Si", 0.3727, 0.1648, 0.1851], ["O", 0.3443, 0.4, 0.9085], ["O", 0.0312, 0.9993, 0.6202], ["N", 0.7732, 0.6223, 0.4857], ["O", 0.8613, 0.1318, 0.3927], ["Sm", 0.5271, 0.4325, 0.6542], ["O", 0.3339, 0.7931, 0.9719], ["N", 0.1306, 0.3213, 0.0266], ["O", 0.8661, 0.8281, 0.9494], ["O", 0.1234, 0.3786, 0.6127], ["Sm", 0.0678, 0.1287, 0.4632], ["O", 0.6244, 0.3769, 0.5035], ["Si", 0.7449, 0.8973, 0.6027], ["Sm", 0.0665, 0.1127, 0.0348], ["Si", 0.2708, 0.959, 0.286], ["Si", 0.0476, 0.3866, 0.9219], ["N", 0.9855, 0.7528, 0.3056], ["O", 0.0191, 0.2688, 0.3052], ["O", 0.5346, 0.617, 0.537], ["N", 0.3361, 0.3023, 0.1392], ["O", 0.772, 0.8822, 0.1415], ["Si", 0.4061, 0.1185, 0.9294], ["Sm", 0.5415, 0.0335, 0.7273], ["O", 0.5326, 0.165, 0.5442], ["N", 0.4601, 0.1449, 0.297], ["Sm", 0.4727, 0.7264, 0.3303], ["N", 0.5307, 0.1691, 0.8676], ["O", 0.7791, 0.5748, 0.9876], ["Sm", 0.1575, 0.3843, 0.2382], ["O", 0.6418, 0.6722, 0.2471], ["Sm", 0.8097, 0.4776, 0.8181], ["O", 0.9973, 0.6663, 0.5644], ["Sm", 0.9091, 0.0799, 0.7631], ["O", 0.3568, 0.6409, 0.2105], ["Si", 0.2969, 0.8833, 0.5348], ["Sm", 0.7064, 0.4902, 0.3366], ["O", 0.3668, 0.0198, 0.8495], ["O", 0.9484, 0.4502, 0.998], ["O", 0.2342, 0.3115, 0.4165], ["N", 0.9018, 0.4592, 0.6328], ["Sm", 0.7773, 0.7955, 0.3379], ["Si", 0.9832, 0.611, 0.2818], ["O", 0.9253, 0.6587, 0.8068], ["O", 0.7864, 0.3207, 0.3218], ["O", 0.0868, 0.8044, 0.8463], ["O", 0.2689, 0.5575, 0.0176], ["Si", 0.6587, 0.2357, 0.8428], ["Sm", 0.0359, 0.8502, 0.5049], ["O", 0.6512, 0.7841, 0.607], ["O", 0.2472, 0.0825, 0.2077], ["O", 0.6851, 0.1323, 0.1425], ["O", 0.1053, 0.5674, 0.2265], ["O", 0.6459, 0.3658, 0.7914], ["N", 0.0105, 0.9226, 0.1037], ["O", 0.5252, 0.4456, 0.2786], ["Sm", 0.5741, 0.9849, 0.1626], ["Si", 0.2313, 0.3052, 0.5645], ["O", 0.1853, 0.8627, 0.2317], ["O", 0.3581, 0.3605, 0.59], ["Si", 0.9061, 0.5671, 0.5278], ["Sm", 0.4439, 0.5133, 0.115], ["Si", 0.2743, 0.3055, 0.0047], ["N", 0.2088, 0.8051, 0.628], ["O", 0.788, 0.929, 0.7274], ["O", 0.0006, 0.6636, 0.018], ["O", 0.4272, 0.0958, 0.0724], ["O", 0.9414, 0.2307, 0.6065], ["O", 0.749, 0.2553, 0.9505], ["Si", 0.8997, 0.5606, 0.0594], ["Sm", 0.1096, 0.6514, 0.7185], ["Si", 0.8824, 0.232, 0.2877], ["Sm", 0.7345, 0.2127, 0.5245], ["O", 0.7197, 0.1665, 0.7388], ["N", 0.8682, 0.5736, 0.1997], ["O", 0.0765, 0.0631, 0.8606], ["O", 0.84, 0.8679, 0.5059], ["N", 0.2413, 0.9709, 0.4301], ["O", 0.6091, 0.886, 0.3386], ["O", 0.9612, 0.5283, 0.404], ["O", 0.8925, 0.2097, 0.1437], ["O", 0.3869, 0.9534, 0.6204], ["Si", 0.9881, 0.3477, 0.6659], ["Si", 0.4697, 0.7876, 0.9474], ["Si", 0.8775, 0.9277, 0.0479], ["Sm", 0.435, 0.7347, 0.6748], ["N", 0.8592, 0.0602, 0.9845], ["O", 0.3217, 0.5954, 0.7746], ["O", 0.5544, 0.8606, 0.0278], ["O", 0.5091, 0.831, 0.8119], ["N", 0.9773, 0.3249, 0.8165], ["O", 0.3975, 0.9092, 0.2615], ["Si", 0.2731, 0.5167, 0.8874], ["Si", 0.0402, 0.8785, 0.2414], ["O", 0.1367, 0.4905, 0.8545], ["O", 0.0226, 0.9719, 0.3363], ["Si", 0.967, 0.7469, 0.8994], ["Sm", 0.2057, 0.7142, 0.1009], ["Sm", 0.455, 0.2994, 0.4077], ["Sm", 0.1957, 0.981, 0.7469], ["O", 0.2858, 0.1896, 0.9394], ["O", 0.5196, 0.6579, 0.9822], ["O", 0.6656, 0.5763, 0.7092], ["O", 0.2062, 0.173, 0.6063]]}, "run_times": ["r²SCAN and HSE06 on the channel's crystal in our DFT code (4 atoms): 11 s on 16 vCPUs (Intel Xeon).", "melt, quench and vibrations of the glass with PET-MAD, 6 runs (109 atoms): 1,698 to 2,359 s each on 4 vCPUs (AMD EPYC).", "r²SCAN relaxation of the glass in our DFT code, 6 runs (109 atoms): 157 to 579 s each on 16 vCPUs (AMD EPYC, Intel Xeon).", "levels of the glass in our DFT code, once with HSE06 and twice with dielectric-dependent PBE0, 6 runs (109 atoms): 177 to 545 s each on 16 vCPUs (AMD EPYC, Intel Xeon).", "melt and quench of the insulator on the channel with PET-MAD, 10 runs (290 atoms): 582 to 1,493 s each on 16 vCPUs (AMD EPYC, Intel Xeon).", "r²SCAN relaxation of the stack in our DFT code, 10 runs (380 atoms): 425 to 920 s each on 16 vCPUs (AMD EPYC, Intel Xeon)."]}